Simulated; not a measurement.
{"formula": "C6H12Cl2GeSe2", "space_group": "Cmc2_1", "property": "band gap under pressure", "method": {"name": "r²SCAN+rVV10, from cells of slightly less and more volume with the shape and atoms relaxed, at 0 K", "program": "dft", "known_error": "In our tests of r²SCAN on nine mostly stiff crystals without moments, the gap's dE/d ln V was on average 1.0 eV from the measured one and its dE/dP 7 meV per GPa, though a soft crystal's error per GPa can be many times that."}, "notes": ["Its molecules, chains or layers are only weakly bound to one another, so the modulus, and any slope per GPa, is rough.", "The remaining notes are on the crystal's structure and ground state.", "The gap in r²SCAN+rVV10 is typically 20 to 30% too narrow, by our tests."], "caution": "Some of these results are doubtful; see the notes after them.", "structure": {"cell": {"a": 8.985, "b": 11.466, "c": 10.561}, "sites": [["Ge", "4a", 0, 0.0764, -0.003], ["C", "4a", 0, 0.2236, 0.5844], ["C", "4a", 0, 0.4255, 0.2939], ["C", "8b", 0.1446, 0.3796, 0.3491], ["C", "8b", 0.1447, 0.2846, 0.6169], ["H", "4a", 0, 0.1423, 0.6398], ["H", "4a", 0, 0.1959, 0.4852], ["H", "4a", 0, 0.4017, 0.1932], ["H", "4a", 0, 0.4791, 0.7974], ["H", "8b", 0.1504, 0.2845, 0.3481], ["H", "8b", 0.1475, 0.3112, 0.716], ["H", "8b", 0.2394, 0.2274, 0.5983], ["H", "8b", 0.2389, 0.413, 0.2948], ["Se", "8b", 0.1866, 0.4297, 0.5239], ["Cl", "4a", 0, 0.0931, 0.2169], ["Cl", "4a", 0, 0.2727, 0.9522]], "relaxed_in": "r²SCAN+rVV10", "starting_structure": "a measured one from the Crystallography Open Database"}, "values": {"gap_slope_with_pressure_meV_per_GPa": -150, "gap_slope_with_log_volume_eV": 1.82, "least_direct_gap_slope_with_log_volume_eV": 1.34, "hydrostatic_bulk_modulus_GPa": 12.1}, "ground_state": {"method": "r²SCAN+rVV10", "program": "dft", "energy_above_hull_meV_per_atom": 98, "band_gap_eV": 2.67, "magnetic_order": "none"}, "notes_on_the_results": {"notes": ["With 2% less and more volume (steps of 0.02 in ln V), and the shape and atoms relaxed, the pressure changes by +0.26 and −0.22 GPa, which is a bulk modulus of 12.1 GPa. Each 1% of volume changes a by 0.18%, b by 0.55% and c by 0.27%.", "The r²SCAN+rVV10 gap changes by −37 meV when squeezed and by +36 meV when stretched, so dE/d ln V is 1.82 eV and dE/dP is −150.5 meV per GPa.", "The least direct gap changes by −27 meV when squeezed and by +26 meV when stretched, so its dE/d ln V is 1.34 eV and its dE/dP is −110.9 meV per GPa.", "Its elastic constants didn't settle whether the structure is mechanically stable, and these results are for it with its symmetry kept."]}, "run_times": {"this_property": ["r²SCAN+rVV10 relaxation in a fixed cell, 6 runs (46 atoms, 96 k-points): from 45 s (3 steps) to 88 s (7 steps) on 16 vCPUs (AMD EPYC), summing to 6.7 min.", "r²SCAN+rVV10 single point with band energies, 3 runs (46 atoms, bands at 47 k-points): from 20 s (3×3×3 k-mesh) to 26 s (24 k-points) on 16 vCPUs (AMD EPYC), summing to 69 s.", "Together these used 2.1 vCPU-hours."]}}